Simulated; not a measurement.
{"formula": "Sc4RuSb", "space_group": "P2_1/m", "property": "Mössbauer parameters", "of": {"nucleus": "99Ru"}, "method": {"name": "r²SCAN", "program": "dft", "known_error": "In our tests its isomer shifts missed 11 measured ones by 0.06 mm/s on average, of a range of 1.9."}, "notes": ["The parameters are for atoms at rest. Velocities are for the γ ray of 89.4 keV. The coupling is eQVzz, for the excited level's tabulated quadrupole moment Q of +231 mb (Stone, IAEA, INDC(NDS)-0833, 2021).", "The hyperfine field rests on the calculated magnetic order, leaves out its orbital and dipolar parts, which can be as large, and isn't given as a value. In our tests on two oxides, with parallel spins, it was 0.9 and 2.9 times the measured one.", "The isomer shift is against Ru metal, from the density at the nucleus by a straight line that is fitted to the measured shifts of 11 sites. Four of those are complex ions, which we calculated in salts of our own choice. We haven't compared this nucleus's calculated couplings with measured ones.", "Spin–orbit coupling is left out, which can move the gradients at and beside Sb. In our tests it moved some heavy elements' by next to nothing, and Bi's in Bi₂Se₃ by over half.", "The gradients are those of the magnetic state, whose order, uneven filling of the orbitals or slight distortion can give a site a gradient or an asymmetry that the structure's symmetry forbids.", "The remaining notes are on the crystal's structure and ground state.", "r²SCAN can give a metal moments that are too large, or that the real one lacks, and can choose the wrong order."], "structure": {"cell": {"a": 5.248, "b": 6.109, "c": 8.055, "beta": 99.63}, "sites": [["Sc", "2e", 0.1373, 0.25, 0.0571], ["Sc", "2e", 0.7815, 0.25, 0.6561], ["Sc", "4f", 0.3193, 0.509, 0.752], ["Ru", "2e", 0.6282, 0.25, 0.9621], ["Sb", "2e", 0.2258, 0.25, 0.4261]], "relaxed_in": "r²SCAN", "starting_structure": "a calculated one from the Alexandria database"}, "values": {"sites": {"Ru": {"isomer_shift_mm_per_s": 0.15, "quadrupole_coupling_mm_per_s": -0.38, "Vzz_1e21_V_per_m2": -4.86, "asymmetry": 0.74, "Vzz_axis": "along b", "contact_hyperfine_field_T": null}}}, "ground_state": {"method": "r²SCAN", "program": "dft", "energy_above_hull_meV_per_atom": 68, "magnetic_order": "antiferromagnetic"}, "notes_on_the_results": {"notes": ["At Ru the calculation gives a contact hyperfine field of size 2.4 T.", "By Löwdin's projections, Ru's d orbitals hold 7.59 electrons, and dxy + dx²−y² − (dxz + dyz)/2 − dz² is +0.04, with z along the axis of Vzz. These counts move charge from anions to cations, so they compare only between sites with like neighbours, and to about 0.03 electron. A positive imbalance makes Vzz more positive, but uneven p orbitals, which aren't counted, often outweigh it."]}, "run_times": {"this_property": ["r²SCAN single point with electric field gradients, 2 runs (24 atoms, spin-polarised): 2.1 min (168 k-points) and 3.0 min (384 k-points) on 16 vCPUs (AMD EPYC).", "r²SCAN single point (24 atoms, 180 k-points, spin-polarised): 1.9 min on 16 vCPUs (AMD EPYC).", "Together these used 1.9 vCPU-hours."]}}